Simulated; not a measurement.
{"title": "Au dissolved in C49 TiSi₂", "series": ["Au in silicides, between the sites", "Au in silicides, on a metal's site", "Au in silicides, on a non-metal's site", "Guests in C49 TiSi₂, between the sites", "Guests in C49 TiSi₂, on the Si site", "Guests in C49 TiSi₂, on the Ti site"], "method": "Plane-wave PAW DFT in our DFT code, in a neutral periodic cell of the ideal crystal, of fixed size, at 0 K, with no zero-point energy or spin–orbit coupling. The learned potential PET-OMat-S 1.0 proposed starting structures, and gives none of the values. r²SCAN relaxed them with quicker settings: a 2×2×2 k-mesh, a smearing of 0.2 eV, coarser grids, larger cores for a host's late metals, and plane waves that fade out around 390 eV. r²SCAN's energies are single points at those structures, on a 5×5×5 mesh (interpolated from a coarser one) with that cutoff at 450 eV and a search for lower electronic and magnetic states, and are extrapolated from a smearing of 0.1 eV to none. PBEsol, RPBE and optB86b-vdW gave single points on the coarse mesh, with spin only where r²SCAN has moments and with those structures stretched to each one's own lattice, and take r²SCAN's correction for the mesh.", "definitions": "A solution energy is that of putting one guest atom in the crystal, and is positive where that costs energy. The guest comes from face-centred cubic Au. A removed host atom goes to a reservoir at either of two limits. Each is where the host meets that pure element (hexagonal close-packed Ti; diamond-cubic Si) or, if that comes first, where the other element's vacancies cost nothing. Each method has its own limits, which are named as in r²SCAN. These are outer bounds, which ignore antisites, the host's other compounds and any that the guest would form. A relaxation volume is by how much the defect would swell the crystal at a fixed shape (which the bulk modulus also assumes), from the cell's pressure. The strain energy is roughly what that swelling would take off the solution energy, and hasn't been taken off. A route's highest saddle includes the making of any vacancy, and so is its activation energy in equilibrium, along its easiest direction. Routes and sites that aren't listed aren't compared, and may be lower.", "known_errors": "These solution energies haven't been checked against measurements. Interstitials' barriers in compounds haven't been checked against measurements. In compounds, activation energies were on average 51% off the measured ones, and 9 of 10 were too high. That misses our mark for the values. In tests, a final mesh 1.6 times as dense moved 9 solution energies by 0.03 eV on average (0.9% of their size, and 0.06 eV at most). Cells of twice the size moved 15 solution energies by 0.05 eV on average (1.4% of their size, and 0.19 eV at most). VASP in our DFT code's place moved 9 solution energies by 0.01 eV on average (0.3% of their size, and 0.03 eV at most).", "host": {"name": "C49 TiSi₂", "structure": "ZrSi₂ type (C49)", "space_group": "Cmcm (63)", "r²SCAN lattice constants, Å": [3.527, 13.514, 3.565], "r²SCAN bulk modulus, GPa": 139, "supercell": "120 sites, at least 13.2 Å from their images", "formation energy, eV per atom": {"r²SCAN": -0.55, "PBEsol": -0.67, "RPBE": -0.52, "optB86b-vdW": -0.57}, "r²SCAN mean Bader charges, e": {"Ti": 1.25, "Si": -0.62}, "r²SCAN chemical potentials, in eV from the pure elements'": {"Ti-rich (where Si vacancies cost nothing)": {"Ti": -0.25, "Si": -0.71}, "Si-rich": {"Ti": -1.66, "Si": 0.0}}}, "sites": {"on the Ti site": {"solution energy, eV": {"against pure Ti": {"r²SCAN": 4.63, "PBEsol": 4.42, "RPBE": 4.14, "optB86b-vdW": 4.31}, "Ti-rich (where Si vacancies cost nothing)": {"r²SCAN": 4.39, "PBEsol": 4.42, "RPBE": 3.95, "optB86b-vdW": 4.31}, "Si-rich": {"r²SCAN": 2.97, "PBEsol": 2.41, "RPBE": 2.57, "optB86b-vdW": 2.61}}, "agreement": "r²SCAN, PBEsol, RPBE and optB86b-vdW put its value against pure Ti from 4.14 to 4.63 eV, a spread of 11% of r²SCAN's value.", "in r²SCAN": {"guest's nearest atoms' distances, Å": {"Si": [2.34, 2.42, 2.44, 2.56, 2.59, 2.91], "Ti": [2.95]}, "guest's Bader charge, e": -1.12, "guest's Bader volume, Å³": 20.1, "guest's moment, μB": 0.0, "relaxation volume, Å³": 12.0, "those distances in the perfect crystal, Å": {"Si": [2.58, 2.58, 2.58, 2.58, 2.66, 2.66, 2.66, 2.66, 2.81, 2.81], "Ti": [3.31, 3.31]}, "guest's distance from the site, Å": 0.77, "largest move of a host atom, Å": 0.39, "strain energy of the fixed cell, eV": 0.04, "atoms around the guest (x y z from it, Å)": "Si 0.03 -1.90 1.36; Si -1.83 1.08 1.15; Si 1.88 1.06 1.14; Si -1.80 -1.70 -0.68; Si 1.85 -1.68 -0.68; Si 0.03 -1.54 -2.46; Ti 0.03 0.36 2.93; Si -1.66 0.94 -2.44; Si 1.72 0.94 -2.44; Si -1.73 2.55 -0.72; Si 1.79 2.55 -0.72; Ti 0.03 3.17 1.10"}}, "on the Si site": {"solution energy, eV": {"against pure Si": {"r²SCAN": 0.21, "PBEsol": 0.32, "RPBE": 0.18, "optB86b-vdW": 0.21}, "Ti-rich (where Si vacancies cost nothing)": {"r²SCAN": -0.5, "PBEsol": -0.69, "RPBE": -0.51, "optB86b-vdW": -0.64}, "Si-rich": {"r²SCAN": 0.21, "PBEsol": 0.32, "RPBE": 0.18, "optB86b-vdW": 0.21}}, "agreement": "r²SCAN, PBEsol, RPBE and optB86b-vdW put its value against pure Si from 0.18 to 0.32 eV, a spread of 67% of r²SCAN's value.", "in r²SCAN": {"guest's nearest atoms' distances, Å": {"Si": [2.52, 2.52, 2.52, 2.52, 3.05, 3.05, 3.11, 3.11], "Ti": [2.77, 2.77, 2.77, 2.77]}, "guest's Bader charge, e": -1.19, "guest's Bader volume, Å³": 19.7, "guest's moment, μB": 0.0, "relaxation volume, Å³": 5.5, "those distances in the perfect crystal, Å": {"Si": [2.51, 2.51, 2.51, 2.51, 3.13, 3.13, 3.15, 3.15], "Ti": [2.66, 2.66, 2.66, 2.66]}, "guest's distance from the site, Å": 0.01, "largest move of a host atom, Å": 0.11, "strain energy of the fixed cell, eV": 0.01, "atoms around the guest (x y z from it, Å)": "Si 1.77 0.02 1.79; Si -1.77 0.02 1.79; Si -1.77 0.02 -1.79; Si 1.77 0.02 -1.79; Ti 0.00 -2.04 1.87; Ti 0.00 -2.04 -1.87; Ti 1.84 2.07 0.00; Ti -1.84 2.07 0.00; Si -1.72 -2.52 0.00; Si 1.72 -2.52 0.00; Si 0.00 2.56 1.77; Si 0.00 2.56 -1.77", "each Wyckoff site's energy over the lowest, with the quicker settings, eV": [["4c", 0.45], ["4c", 0.0]]}}, "added, as an interstitial": {"solution energy, eV": {"r²SCAN": 3.96, "PBEsol": 3.97, "RPBE": 3.75, "optB86b-vdW": 3.9}, "agreement": "r²SCAN, PBEsol, RPBE and optB86b-vdW put it from 3.75 to 3.97 eV, a spread of 6% of r²SCAN's value.", "in r²SCAN": {"form": "The guest lies off the sites, 1.89 Å from the nearest.", "guest's nearest atoms' distances, Å": {"Si": [2.29, 2.31, 2.31, 2.32, 2.32], "Ti": [2.78, 2.88, 2.88, 2.88, 2.88]}, "guest's Bader charge, e": -2.72, "guest's Bader volume, Å³": 22.7, "guest's moment, μB": 0.0, "relaxation volume, Å³": 30.4, "atoms around the guest (x y z from it, Å)": "Si 0.00 2.29 0.00; Si 2.19 -0.72 0.00; Si -2.19 -0.72 0.00; Si 0.00 -0.75 -2.19; Si 0.00 -0.75 2.19; Ti 0.00 -2.78 0.00; Ti 1.79 1.30 -1.84; Ti -1.80 1.30 -1.84; Ti 1.79 1.30 1.84; Ti -1.80 1.30 1.84", "strain energy of the fixed cell, eV": 0.24}}}, "compared": {"Ti-rich (where Si vacancies cost nothing)": {"lowest of these sites": {"r²SCAN": "Si site", "PBEsol": "Si site", "RPBE": "Si site", "optB86b-vdW": "Si site"}, "each route's highest saddle over the guest on its lowest site, eV": {"as an interstitial": {"r²SCAN": 5.93, "PBEsol": 6.09, "RPBE": 5.57, "optB86b-vdW": 5.93}, "by Si vacancies": {"r²SCAN": 1.26, "PBEsol": 1.3, "RPBE": 1.08, "optB86b-vdW": 1.1}}, "lowest of these routes": {"r²SCAN": "by Si vacancies", "PBEsol": "by Si vacancies", "RPBE": "by Si vacancies", "optB86b-vdW": "by Si vacancies"}}, "Si-rich": {"lowest of these sites": {"r²SCAN": "Si site", "PBEsol": "Si site", "RPBE": "Si site", "optB86b-vdW": "Si site"}, "each route's highest saddle over the guest on its lowest site, eV": {"as an interstitial": {"r²SCAN": 5.22, "PBEsol": 5.08, "RPBE": 4.88, "optB86b-vdW": 5.08}, "by Si vacancies": {"r²SCAN": 1.97, "PBEsol": 2.31, "RPBE": 1.77, "optB86b-vdW": 1.95}}, "lowest of these routes": {"r²SCAN": "by Si vacancies", "PBEsol": "by Si vacancies", "RPBE": "by Si vacancies", "optB86b-vdW": "by Si vacancies"}}}, "run_times": ["r²SCAN relaxation of the perfect supercell, in our DFT code (120 atoms): 64 s on 16 vCPUs (AMD EPYC).", "r²SCAN single points at the full cutoff, on the fine mesh with a search for lower electronic states, and on the coarse mesh, in our DFT code, 11 runs (120 to 121 atoms): 28 to 34 s each on one H100.", "single points in PBEsol, RPBE, optB86b-vdW, in our DFT code, 4 runs (120 to 121 atoms): 9 to 41 s each on one H100.", "relaxations of a reference crystal or molecule in each functional, in our DFT code, 8 runs (1 to 8 atoms): 6 to 66 s each on 8 vCPUs (AMD EPYC, Intel Xeon).", "a search for single sites' forms with the learned potential PET-OMat-S 1.0, which only proposes structures, 2 runs (120 atoms): 119 to 148 s each on 4 vCPUs (AMD EPYC).", "r²SCAN relaxations of one site, in our DFT code, 2 runs (120 atoms): 71 to 134 s each on 8 vCPUs (AMD EPYC 9755).", "a search for forms and paths with the learned potential PET-OMat-S 1.0, which only proposes structures (121 atoms): 1,074 s on 8 vCPUs (Intel Xeon).", "a stretch of the search for the lowest path, which is many r²SCAN relaxations and elastic bands, in our DFT code (121 atoms): 343 s on one H100."]}